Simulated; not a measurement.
{"conductor": "Ta2Si (CuAl2 type)", "space_group": "I4/mcm (140)", "shape": "a free-standing wire along [100]", "atoms_in_the_bare_cut's_repeat": "Ta8Si4", "nominal_diameter_nm_at_r²SCAN's_lattice": 0.63, "series": ["The wires of Ta2Si (CuAl2 type) along [100]"], "about": "The ballistic conductance counts the channels that are open along the current, with the atoms at rest. It's the most that this perfect periodic structure could pass, with ideal contacts, and isn't a resistivity: a real line conducts far less once it's longer than a mean free path, and roughness can scatter its surface's states most.", "method": "Plane-wave PAW DFT in VASP, in r²SCAN, PBEsol and RPBE, at 450 eV, with the datasets Si and Ta_pv, about 11 Å of vacuum and no dipole correction. The structure is r²SCAN's, and in PBEsol and RPBE it's scaled evenly to that method's own bulk volume, without being relaxed again. The self-consistent run, which gives the work function, has a Gaussian smearing of 0.06 eV, and k-points that span 60 Å or more. In its fixed potential we took the bands and their slopes at 44 k-points in r²SCAN, on a mesh that is 4 times as fine near the Fermi level. Our own script then continued each level linearly across its cell of that mesh, found the chemical potential at 300 K, and averaged the number of open channels over the electrons' energies. The bulk's values are calculated likewise, along the same direction. The nominal diameter and cross-section are those of a cylinder that holds the conductor's atoms at the bulk's mean volume for an atom. The excess energy is at 0 K, over as much of the bulk crystal as its atoms make. 1 fΩ m² is 10⁻¹⁵ Ω m², and one quantum is 77.5 µS.", "structure_found_by": "Of the round cuts of about this diameter through the crystal, we took the one that breaks the fewest bonds for its girth and keeps near the formula, by a count of bonds and not by DFT. It keeps r²SCAN's bulk lattice along its axis, in the shortest repeat. PBEsol relaxed all its atoms, both as cut and from a shaken start with no symmetry. The shaken one ended no lower, to within 5 meV, so r²SCAN then relaxed the other. Longer repeats and other packings weren't searched, so it needn't be the lowest form, and a real wire might reconstruct or break up. r²SCAN's relaxation has 0.1 eV of smearing, and k-points that span 80 Å or more. With those it also tried a start with parallel moments and one with mixed signs. The cell is 0.079 eV lower with moments, so it was relaxed again with them, and the other methods start from those. Each method's final run also started from larger moments, whose state is taken, with no further relaxation, if it's over 3 meV lower. r²SCAN was also searched again with its final run's settings, from parallel and mixed moments, and the lowest settled state is taken if it's over 3 meV lower, in that method alone and with no further relaxation. Another magnetic order may be lower still.", "tests": "Our sums gave free electrons' exact conductance within 1% in one, two and three dimensions, but they can miscount at a node or a small gap, usually upwards, unless the mesh there is very fine. Several metals' bulk conductances are within about 1% of those that a second code, our DFT code, gave by another method, and CoSi's and CuAl2's within 3%. A finer mesh moved most tested bulks' by at most about 1%. In six wires, of Cu, Ru, Mo, NiAl, CoSi and NbAs, a cutoff of 600 eV, 5 Å more vacuum or denser k-points in the self-consistent run moved r²SCAN's conductance by at most 1.3%, its excess energy by 0.2% and its work function by 0.09 eV (2%). Two other settings matter more. ", "lab_check": "The conductance hasn't been checked against measurements. The work functions missed our check, on 24 clean faces of ten elements, in films of 1.5 nm or more, against Derry, Kern and Worth's recommended values (as arXiv:1902.07811 quotes them). On average r²SCAN's were 0.28 eV (5.9%) off, PBEsol's 0.20 eV (4.2%) and RPBE's 0.41 eV (8.7%), mostly too low, where our mark was 5%. Their changes between faces were 38 to 43% off, against a mark of 35%, though about 89% had the right sign.", "doubts": ["Some of these results are doubtful; see the notes after them."], "results": {"r²SCAN": {"ballistic_conductance_along": {"[100]": {"in_quanta_of_2e2_over_h": 1.27, "per_area_of_the_cross_section_per_fOhm_m2": 0.316, "the_bulk's_per_fOhm_m2": 0.412, "over_the_bulk's": 0.768, "quanta_with_the_chemical_potential_shifted_by_eV": {"-0.2": 1.44, "-0.1": 1.81, "+0.1": 1.57, "+0.2": 1.31}, "percent_in_the_up_spin": 51, "conductivity_over_the_bulk's_if_all_states_had_one_lifetime": 0.785}}, "density_of_states_at_the_chemical_potential_per_eV_and_atom_of_the_conductor": 0.35, "the_bulk's_density_of_states": 0.48, "work_function_eV": 3.9, "excess_energy_eV_per_atom": 1.83, "excess_energy_per_nominal_surface_J_m2": 2.88, "moments_in_the_atoms'_spheres_muB": {"least": -0.06, "most": 0.18, "sum": 0.47}}, "PBEsol": {"lengths_scaled_by": 0.9956, "ballistic_conductance_along": {"[100]": {"in_quanta_of_2e2_over_h": 1.61, "per_area_of_the_cross_section_per_fOhm_m2": 0.403, "the_bulk's_per_fOhm_m2": 0.395, "over_the_bulk's": 1.02, "quanta_with_the_chemical_potential_shifted_by_eV": {"-0.2": 1.74, "-0.1": 1.85, "+0.1": 1.63, "+0.2": 2.2}, "percent_in_the_up_spin": 66, "conductivity_over_the_bulk's_if_all_states_had_one_lifetime": 0.794}}, "density_of_states_at_the_chemical_potential_per_eV_and_atom_of_the_conductor": 0.832, "the_bulk's_density_of_states": 0.499, "work_function_eV": 3.9, "excess_energy_eV_per_atom": 1.893, "excess_energy_per_nominal_surface_J_m2": 3.01, "moments_in_the_atoms'_spheres_muB": {"least": 0.0, "most": 0.11, "sum": 0.38}}, "RPBE": {"lengths_scaled_by": 1.009, "ballistic_conductance_along": {"[100]": {"in_quanta_of_2e2_over_h": 1.32, "per_area_of_the_cross_section_per_fOhm_m2": 0.321, "the_bulk's_per_fOhm_m2": 0.401, "over_the_bulk's": 0.8, "quanta_with_the_chemical_potential_shifted_by_eV": {"-0.2": 1.75, "-0.1": 2.13, "+0.1": 1.42, "+0.2": 1.77}, "percent_in_the_up_spin": 58, "conductivity_over_the_bulk's_if_all_states_had_one_lifetime": 0.741}}, "density_of_states_at_the_chemical_potential_per_eV_and_atom_of_the_conductor": 0.545, "the_bulk's_density_of_states": 0.529, "work_function_eV": 3.77, "excess_energy_eV_per_atom": 1.63, "excess_energy_per_nominal_surface_J_m2": 2.52, "moments_in_the_atoms'_spheres_muB": {"least": -0.01, "most": 0.14, "sum": 0.47}}, "PBEsol+SOC": {"no_result": "It's magnetic in PBEsol, and we added spin–orbit coupling only where there are no moments."}}, "agreement_on_the_conductance_per_area": {"[100]": {"range_across_methods_as_percent_of_their_mean": 25, "it_is": "within 3% of the bulk's in at least one method"}}, "inside_the_wire": {"about": "In r²SCAN. The shares of the conductance along [100] weigh each state by its projections on the atoms' spheres, which favour d orbitals.", "a_bond_joins_atoms_of_the_ideal_cut_within_A": 3.16, "percent_of_the_bulk's_bonds_lost": 42, "mean_change_in_a_bond's_length_percent": -3.5, "widest_distance_across_between_nuclei_A": 5.2, "percent_of_atoms_that_lost_a_bond": 92, "percent_of_the_conductance_on_those": 100}, "structure_in_r²SCAN": {"repeat_A": [[6.17, 0.0, 0.0]], "currents'_directions": {"[100]": [1.0, 0.0, 0.0]}, "atoms_A": [["Si", 0.0, 4.4, 7.047], ["Ta", 4.094, 2.918, 6.801], ["Ta", 2.161, 4.433, 5.627], ["Si", 0.027, 2.897, 5.192], ["Ta", 0.994, 2.176, 7.575], ["Ta", 2.076, 4.35, 8.548], ["Ta", 4.009, 5.799, 7.293], ["Ta", 5.076, 5.249, 5.021], ["Ta", 5.176, 3.446, 9.124], ["Si", 3.085, 1.953, 9.052], ["Ta", 1.094, 6.553, 6.612], ["Si", -0.027, 5.924, 8.885]], "their_moments_muB": [0.0, -0.01, 0.13, 0.0, -0.05, -0.01, 0.13, 0.18, -0.05, -0.01, 0.18, 0.0]}, "notes_on_the_results": {"doubts": ["It has moments in r²SCAN, unlike the bulk in these runs. r²SCAN tends to overestimate a metal's moments, so they may be too large or spurious.", "In RPBE the conductance changes by over half within 0.1 eV of the chemical potential, so a small error in the levels would move it much."]}, "run_times": ["r²SCAN relaxation of a bulk crystal, in VASP, 2 runs (6 atoms): 117 to 229 s each on 16 vCPUs (AMD EPYC, Intel Xeon).", "r²SCAN bands of a bulk crystal, in VASP (6 atoms): 368 s on 32 vCPUs (Intel Xeon).", "PBEsol relaxation of a bulk crystal, in VASP, 2 runs (6 atoms): 30 to 175 s each on 16 vCPUs (Intel Xeon).", "PBEsol bands of a bulk crystal, in VASP (6 atoms): 208 s on 32 vCPUs (Intel Xeon).", "RPBE relaxation of a bulk crystal, in VASP, 2 runs (6 atoms): 35 to 297 s each on 16 vCPUs (AMD EPYC, Intel Xeon).", "RPBE bands of a bulk crystal, in VASP (6 atoms): 155 s on 32 vCPUs (AMD EPYC).", "PBEsol bands with spin–orbit coupling of a bulk crystal, in VASP (6 atoms): 788 s on 32 vCPUs (Intel Xeon).", "PBEsol relaxation of a wire, in VASP, 2 runs (12 atoms): 165 to 179 s each on 32 vCPUs (AMD EPYC, Intel Xeon).", "r²SCAN relaxation of a wire, in VASP, 2 runs (12 atoms): 272 to 571 s each on 32 vCPUs (AMD EPYC).", "r²SCAN single point of a wire, in VASP, 5 runs (12 atoms): 248 to 1,150 s each on 32 vCPUs (AMD EPYC).", "r²SCAN relaxation of a wire, in VASP, which ended unfinished (12 atoms): 826 s on 32 vCPUs (AMD EPYC).", "r²SCAN bands of a wire, in VASP (12 atoms): 1,457 s on 32 vCPUs (AMD EPYC).", "r²SCAN single point of a bulk crystal, in VASP (6 atoms): 291 s on 16 vCPUs (AMD EPYC).", "PBEsol bands of a wire, in VASP (12 atoms): 653 s on 32 vCPUs (Intel Xeon).", "PBEsol single point of a wire, in VASP (12 atoms): 488 s on 32 vCPUs (Intel Xeon).", "PBEsol single point of a bulk crystal, in VASP (6 atoms): 136 s on 16 vCPUs (AMD EPYC).", "RPBE bands of a wire, in VASP (12 atoms): 394 s on 32 vCPUs (AMD EPYC).", "RPBE single point of a wire, in VASP (12 atoms): 143 s on 32 vCPUs (AMD EPYC).", "RPBE single point of a bulk crystal, in VASP (6 atoms): 91 s on 16 vCPUs (Intel Xeon)."]}